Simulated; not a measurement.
{"formula": "SrMg2Au2Zn2", "space_group": "R-3m", "property": "electric field gradients and quadrupole couplings", "method": {"name": "r²SCAN", "program": "dft", "known_error": "These runs use's own PAW data, which differ from the ground state's."}, "notes": ["The gradients are for atoms at rest. Vzz is the tensor's principal value of largest size. A coupling is the size of eQVzz/h, for the isotope's tabulated quadrupole moment Q (Stone, IAEA, INDC(NDS)-0833, 2021).", "Spin–orbit coupling is left out, which can move the gradients at and beside Au. In our tests it moved some heavy elements' by next to nothing, and Bi's in Bi₂Se₃ by over half."], "caution": "Some of these results are doubtful; see the notes after them.", "values": {"sites": {"Sr": {"Vzz_1e21_V_per_m2": -2.96, "asymmetry": 0.0, "isotope": "87Sr", "quadrupole_coupling_size_MHz": 21.8, "highest_NQR_line_MHz": 3.64}, "Mg": {"Vzz_1e21_V_per_m2": 0.33, "asymmetry": 0.0, "isotope": "25Mg", "quadrupole_coupling_size_MHz": 1.61, "highest_NQR_line_MHz": 0.482}, "Au": {"Vzz_1e21_V_per_m2": 24.0, "asymmetry": 0.0, "Vzz_axis": "along c (towards a neighbouring Mg)", "isotope": "197Au", "quadrupole_coupling_size_MHz": 317, "highest_NQR_line_MHz": 159}, "Zn": {"Vzz_1e21_V_per_m2": 9.83, "asymmetry": 0.0, "isotope": "67Zn", "quadrupole_coupling_size_MHz": 29.0, "highest_NQR_line_MHz": 8.7}}}, "structure": {"cell": {"a": 4.529, "c": 25.516}, "sites": [["Sr", "3a", 0, 0, 0], ["Mg", "6c", 0, 0, 0.1338], ["Au", "6c", 0, 0, 0.2419], ["Zn", "6c", 0, 0, 0.4217]], "relaxed_in": "r²SCAN", "starting_structure": "a calculated one from the Alexandria database"}, "ground_state": {"method": "r²SCAN", "program": "dft", "energy_above_hull_meV_per_atom": 25, "magnetic_order": "none"}, "notes_on_the_results": {"notes": ["By Löwdin's projections in the DFT code, Au's d orbitals hold 9.77 electrons, and dxy + dx²−y² − (dxz + dyz)/2 − dz² is −0.02, with z along the axis of Vzz. These counts move charge from anions to cations, so they compare only between sites with like neighbours, and to about 0.03 electron. A positive imbalance makes Vzz more positive, but uneven p orbitals, which aren't counted, often outweigh it.", "The gradient at Au is less sure than the known error says. Those of linear gold(I) were 11 to 38% too small, and those of square-planar gold(III) up to 1.9 mm/s off, most of all where the measured one is near zero.", "At Sr, Mg and Zn, a coarser mesh of k-points may change the gradient by up to a quarter, or by 0.04 × 10²¹ V/m² where it is small."]}, "run_times": {"this_property": ["r²SCAN single point with electric field gradients (7 atoms, 2,916 k-points): 2.5 min on 4 vCPUs (Intel Xeon).", "r²SCAN single point with electric field gradients on a coarser k-mesh as a check (7 atoms, 1,372 k-points): 68 s on 4 vCPUs (Intel Xeon).", "r²SCAN single point (7 atoms, 722 k-points): 25 s on 4 vCPUs (AMD EPYC).", "Together these used 16 vCPU-minutes."]}}